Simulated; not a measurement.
{"formula": "ZnIn2SnP4", "space_group": "I-42m", "property": "point defect", "of": {"defect": "interstitial H"}, "method": {"name": "HSE06 supercell at one k-point, with the atoms held where r²SCAN left them after a search in PBEsol, and corrected for its size", "program": "VASP 6.6.1, with our DFT code for the band gap and the permittivities, our DFT code for the step to the valence-band top, and pydefect 0.10.1 for the correction", "known_error": "This sort of defect wasn't checked systematically, but donors' levels deeper than 0.1 eV were 0.3 eV from measured ones on average, and anion vacancies' 0.5 eV. Any check of this hybrid's levels against measurement, here or in the notes, used r²SCAN's step from the supercell's highest filled level to the valence-band top. None was repeated with the hybrid's own step, which is used here. That step is calculated in our DFT code, and is taken to be the same in VASP."}, "notes": ["Charges from +1 to −1 were calculated, in a supercell of 48 atoms whose images lie 10.8 Å apart. There, at one mean-value k-point, away from Γ, VASP relaxed ten defect structures with PBEsol, and then, with r²SCAN, the best at each charge that the defect held. A relaxation stops, often at its first step in the second functional, once it is predicted to gain under 4 meV more in the first or 8 meV in the second, and that gain is counted. One that runs out of steps may have up to 50 meV left. The size correction (after Kumagai and Oba) uses a static permittivity of 12.8.", "Only its likeliest places were calculated, so a lower one may have been missed. Only the nearest neighbours are listed, so longer bonds may be left out."], "structure": {"cell": {"a": 5.775, "c": 11.587}, "sites": [["Zn", "2a", 0, 0, 0], ["In", "4d", 0, 0.5, 0.25], ["Sn", "2b", 0, 0, 0.5], ["P", "8i", 0.2401, 0.2401, 0.1189]], "relaxed_in": "r²SCAN", "starting_structure": "a calculated one, made by putting other elements into a structure from the Materials Project or the Crystallography Open Database and relaxing it with the learned potential PET-OMat"}, "values": {"host_band_gap_eV": 1.46, "stable_charges": [1, -1], "transition_levels": [{"charges": "+1/-1", "above_valence_band_eV": 1.22, "below_conduction_band_eV": 0.23}]}, "ground_state": {"method": "r²SCAN", "program": "our DFT code", "energy_above_hull_meV_per_atom": 8, "magnetic_order": "none"}, "notes_on_the_results": {"notes": ["VASP then ran HSE06 on three of the defect's structures and on the perfect cell, with the atoms held. Those are the states that were stable in r²SCAN or might become so, and the hybrid hasn't tested any other charge. The valence-band top is the perfect cell's highest level, moved by HSE06's own step from its k-point to the true top, and the gap of 1.5 eV is HSE06's by our DFT code. These values leave out spin–orbit coupling, which narrows the ground state's gap by 0.03 eV. The step from the perfect cell's highest filled level to the valence-band top is 0.49 eV, by two HSE06 runs in our DFT code on r²SCAN's structures: the perfect supercell at its one k-point, and the crystal's own cell on a k-mesh. Having only one k-point shifts that level, usually downwards through the exact exchange, and counting the step from it cancels that error.", "As the Fermi level rises through the gap, the defect's charge goes from +1 to −1. (+1/−1) lies 1.22 eV above the valence-band top and 0.23 eV below the conduction-band bottom. It takes more than one electron at once (negative U), and there the charge 0 lies 0.23 eV higher by a hydrogen-like estimate.", "Counting from the valence-band top, the study from r²SCAN's energies, in the same gap, has (+1/−1) at 1.18 eV.", "At a charge of +1, it has 1 P at 1.43 Å. At a charge of −1, it has 1 P at 1.43 Å, and one P atom has moved 0.8 Å towards it.", "The remaining notes are on the crystal's structure and ground state.", "At its size, the gap in r²SCAN is typically 20 to 40% too narrow, by our tests, and can be under half the real one."]}, "run_times": {"this_property": ["Our DFT code, r²SCAN single point (8 atoms, 75 k-points): 7 s on 4 vCPUs (AMD EPYC).", "Our DFT code, HSE06 single point with band energies (8 atoms, 75 k-points, bands at 3 k-points): 55 s on 16 vCPUs (AMD EPYC).", "Our DFT code, r²SCAN single point with band energies (8 atoms, 5×5×5 k-mesh, bands at 4 k-points): 8 s on 4 vCPUs (AMD EPYC).", "Our DFT code, r²SCAN DFPT Γ-point phonons, permittivity and Born charges with their ground state (8 atoms, 147 k-points, 8×8×8 k-mesh for the density and further k-points of its own for the field's response): 92 s on 16 vCPUs (AMD EPYC).", "pydefect, finite-size charge corrections, 12 runs: 2 to 3 s each on 4 vCPUs (AMD EPYC), summing to 31 s.", "Our DFT code, HSE06 single point of the perfect supercell for the step to the valence-band top (48 atoms, 1 k-point): 40 s on 16 vCPUs (Intel Xeon).", "Our DFT code, HSE06 single point with band edges for the step to the valence-band top (8 atoms, 125 k-points): 26 s on 16 vCPUs (Intel Xeon).", "Its runs, timed or not, include those on the perfect crystal, and the semilocal search for the defect's structures."]}}